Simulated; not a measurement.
{"formula": "Y3Sb2Se", "space_group": "Immm", "property": "orbital make-up of the electronic states", "method": {"name": "r²SCAN+rVV10, with Löwdin's projections of the states", "program": "our DFT code", "known_error": "In our tests on 61 crystals, our DFT code and VASP agreed within 0.05 eV on a centre and 1 point on a share nine times in ten, but another choice of orbitals often changes a share by 10 to 60% of itself, and typically moves a centre by 0.1 eV, or by 0.3 for an early metal's d and 0.7 for a metal's p."}, "notes": ["Our DFT code projects the states on free atoms' orbitals, made orthogonal by Löwdin's method, and our own script averages over energy, so counts and shares are approximate.", "A shell's centre is the mean energy of the middle 80% of its filled states, over all its element's atoms, and its marks are the means around their 10% and 90% points. Its count includes its share of the bonds, so a formally empty shell has one too.", "Energies are from the Fermi level, and states are counted down to −17 eV. A shell may have gaps between its marks, so its centre is a mean and needn't be a level. Weight in a distant band can pull a mark far out, and the centre too.", "Densities of states are of both spins, and are converged to about 5%, except beside narrow peaks and in dips. Those at the Fermi level are averaged over about 0.1 eV, so beside a steep edge they take in its tail.", "The rest of the states lies in shells that aren't named, such as most elements' outer s, or in no orbital, as between the atoms. Most metals' empty p shells aren't projected on, so their neighbours' counts and shares take in part of that weight.", "The d shell of Y is wide enough to take in part of the neighbours' states, so its weight in the filled states and at the Fermi level can be too high.", "These states are calculated without spin–orbit coupling, which would split Sb 5p and Se 4p."], "structure": {"cell": {"a": 4.276, "b": 6.056, "c": 12.797}, "sites": [["Y", "2a", 0, 0, 0], ["Y", "4i", 0, 0, 0.3382], ["Sb", "4j", 0.5, 0, 0.1683], ["Se", "2d", 0.5, 0, 0.5]], "relaxed_in": "r²SCAN+rVV10", "starting_structure": "a calculated one from the Open Quantum Materials Database"}, "values": {"filled_shells": {"Y 4d": {"electrons_per_atom": 2.0, "centre_eV": null, "lower_mark_eV": null, "upper_mark_eV": -0.8}, "Sb 5s": {"electrons_per_atom": 1.5, "centre_eV": -9.91, "lower_mark_eV": -10.4, "upper_mark_eV": -9.1}, "Sb 5p": {"electrons_per_atom": 3.9, "centre_eV": -2.98, "lower_mark_eV": -4.4, "upper_mark_eV": -1.9}, "Se 4p": {"electrons_per_atom": 4.7, "centre_eV": -4.8, "lower_mark_eV": -5.5, "upper_mark_eV": -3.4}}, "states_at_the_fermi_level_per_eV_per_atom": 0.28, "mean_states_per_eV_per_atom_in_ranges_from_the_fermi_level": {"−1.5 to 0 eV": 0.13, "−0.3 to 0 eV": 0.23, "0 to 0.3 eV": 0.33, "0 to 1.5 eV": 0.57}, "shares_at_the_fermi_level_percent": {"Y 4d": 81, "Sb 5p": 10, "Se 4p": 3, "the rest": 5}, "states_at_the_fermi_level_per_eV_per_atom_of_its_element": {"Y 4d": 0.45, "Sb 5s": 0.003, "Sb 5p": 0.087, "Se 4p": 0.048}}, "ground_state": {"method": "r²SCAN+rVV10", "program": "our DFT code", "energy_above_hull_meV_per_atom": 0, "magnetic_order": "none"}, "notes_on_the_results": {"notes": ["Part of Y 4d lies far down, among the s bands, which pull its lower mark down to −8.5 eV, and can pull its centre too, which comes out at −3.41 eV, so neither is given as a value.", "Within 1.5 eV of the Fermi level the density of states, per eV and atom and averaged over about 0.1 eV, is highest (0.96) at the upper end of that range. Within 1.5 eV of the Fermi level it is lowest (0.069) at −1.20 eV."]}, "run_times": {"this_property": ["Our DFT code, r²SCAN+rVV10 single point with density of states (6 atoms, 9×9×9 k-mesh, 16×16×16 k-mesh for the density of states): 30 s on 16 vCPUs (AMD EPYC)."]}}